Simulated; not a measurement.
{"formula": "Cs5NaCl6", "space_group": "C2/m", "property": "relaxed structure and formation energy", "method": {"name": "r²SCAN+rVV10", "program": "dft"}, "notes": ["A learned potential took the relaxation's first steps, and DFT finished it. No distortion of lower symmetry was looked for, except any that an order of spins or orbitals brings, so the crystal may be unstable against one.", "The hull is built from a list of measured and predicted phases of these elements, in the same method. Most of those were relaxed by a learned potential and then loosely by DFT, which in a few left the potential's cell as it was.", "A label such as Cs1 counts that element's sites, in the structure's order.", "The formation energy is relative to bcc Cs, bcc Na and Cl₂ molecules.", "Our list of phases has no other structure of this formula, so none was compared.", "The gap of a halide in r²SCAN+rVV10 is typically 25 to 35% too narrow, by our tests."], "structure": {"cell": {"a": 8.273, "b": 14.195, "c": 8.169, "beta": 109.69}, "sites": [["Cs", "2a", 0, 0, 0], ["Cs", "4g", 0, 0.324, 0], ["Cs", "4h", 0, 0.1639, 0.5], ["Na", "2d", 0, 0.5, 0.5], ["Cl", "4i", 0.2819, 0, 0.7379], ["Cl", "8j", 0.2219, 0.3517, 0.7247]], "relaxed_in": "r²SCAN+rVV10", "before_relaxation": {"source": "a calculated one from the Alexandria database", "space_group": "C2/m", "cell": {"a": 8.428, "b": 14.614, "c": 8.387, "beta": 109.67}, "sites": [["Cs", "2a", 0, 0, 0], ["Cs", "4g", 0, 0.3315, 0], ["Cs", "4h", 0, 0.166, 0.5], ["Na", "2d", 0, 0.5, 0.5], ["Cl", "4i", 0.2808, 0, 0.7255], ["Cl", "8j", 0.2308, 0.3474, 0.7339]]}}, "values": {"formation_energy_eV_per_atom": -2.236, "energy_above_hull_meV_per_atom": 73, "cohesive_energy_eV_per_atom": 3.31, "band_gap_eV": 5.25, "gap_is_direct": false, "least_direct_gap_eV": 5.28, "density_g_per_cm3": 3.31, "volume_Å3_per_atom": 37.63, "magnetic_order": "none", "dimensions_of_bonding": 3, "is_polar": false, "nearest_neighbours_Å": {"Na–Cl": 2.98, "Cs–Cl": 3.36}, "neighbours": {"Cs1": "6 Cl (4 at 3.36 and 2 at 3.66 Å) [CsCl₆ octahedron, angles 78 to 102°]", "Cs2": "6 Cl (2 at 3.37, 2 at 3.39 and 2 at 3.62 Å) [CsCl₆ octahedron, angles 78 to 97°]", "Cs3": "6 Cl at 3.40 Å [CsCl₆ octahedron, angles 77 to 96°]", "Na": "6 Cl (4 at 2.98 and 2 at 3.07 Å) [NaCl₆ octahedron]", "Cl1": "1 Na at 3.07 Å and 5 Cs (2 at 3.39, 2 at 3.40 and 1 at 3.66 Å)", "Cl2": "1 Na at 2.98 Å and 5 Cs at 3.36 to 3.62 Å"}, "lowest_mixture_of_other_formulas": [{"formula": "CsCl", "space_group": "Pm-3m", "share_of_atoms": 0.833, "formation_energy_eV_per_atom": -2.341, "structure_is_from": "the Materials Project"}, {"formula": "NaCl", "space_group": "Fm-3m", "share_of_atoms": 0.167, "formation_energy_eV_per_atom": -2.147, "structure_is_from": "the Materials Project"}], "energy_above_that_mixture_meV_per_atom": 73}, "notes_on_the_results": {"notes": ["The relaxed crystal is itself among the listed phases, one from Alexandria.", "No moments survive from a start with parallel spins.", "The band gap is indirect, from the zone-boundary point k = (0, 1, 0) to Γ. The least direct gap lies at Γ. Here k is in the reciprocal axes of the conventional cell."], "on_the_method": {"known_error": "On compounds with a large volume per atom in our tests, it missed measured formation enthalpies by 0.06 eV per atom and volumes by 1.7% on average. Its competing phases and elements may have used any of our builds. Put on one zero, their energies agreed within 0.13 meV per atom in nine of ten, but about one magnetic run in fifty ended in another state."}}, "run_times": {"relaxation_and_ground_state": ["The learned potential PET-MAD, first guess at the structure, which DFT may not use (12 atoms): 10 s on 4 vCPUs (AMD EPYC).", "r²SCAN+rVV10 single point (12 atoms, 3×3×3 k-mesh, spin-polarised): 18 s on 4 vCPUs (Intel Xeon).", "r²SCAN+rVV10 relaxation, 2 runs (12 atoms): 12 s (3×3×3 k-mesh, 6 steps) and 18 s (100 k-points, 2 steps) on 16 vCPUs (Intel Xeon).", "r²SCAN+rVV10 single point with band energies, 2 runs (12 atoms, 3×3×3 k-mesh): 8 s (bands at 55 k-points) and 13 s (bands at 75 k-points) on 16 vCPUs (Intel Xeon).", "Together these used 15 vCPU-minutes."]}}